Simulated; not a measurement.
{"guest": "C", "face": "Rh(110)", "about": "C in place of Rh, from the face inwards. That bears on whether it gathers at the face of a growing film of Rh, or is buried in it.", "method": "Plane-wave PAW DFT in VASP 6.6.1, with its usual datasets at 450 eV. rev-vdW-DF2 made the structures, from the proposals of the learned potential PET-MAD. RPBE, BEEF-vdW and r²SCAN+rVV10 are single points on those, with all lengths scaled to each one's own lattice. The face is an ideal one, in a small cell with no other defect, and energies are electronic unless they say otherwise. The slab is Rh48, 9.3 Å thick with its lowest 12 atoms held, in a cell of 0.61 nm² by 22.9 Å. Its k-mesh is 3×3 for structures and 4×4 shifted for energies, which are extrapolated from a Gaussian smearing of 0.2 eV, and have a dipole correction. The slab's runs have no spin, and each state was tested for a magnet from one start in rev-vdW-DF2. Against rev-vdW-DF2's, lengths are +1.2% in RPBE, +1.2% in BEEF-vdW, -0.3% in r²SCAN+rVV10. The guest is counted from CH4 less 2 H2, in the gas, and the atom that it replaces from solid Rh.", "search": "One Rh atom was replaced in each of 4 of its planes. At each site, PET-MAD relaxed 32 starts up to 1.5 Å off the site, and DFT the lowest one or two that stayed within 2.4 Å of it and left the other atoms on theirs. Any structure in which whole planes of the film had slid was set aside, even if lower, since these values are for the unfaulted film. The guest may be lower between the atoms, on top of the face, or where a neighbour has filled the site, none of which is sought here, and nor is any barrier.", "known_errors": ["Our check against measurements, mostly quoted ones, had only lone atoms in pure metals, with no halogen and only two on a lattice site. It added the interstitials' zero-point energies. For the deepest H's energy against the enthalpy of solution in the bulk, in 14 cases (H), rev-vdW-DF2 was off by a mean 0.11 eV (24% of their mean size), and by 21% in the changes between them, which met our mark. The first figure is 42% in RPBE, 52% in BEEF-vdW and 23% in r²SCAN+rVV10. For the face's state against the deepest, beside the enthalpy of segregation, in 15 cases (C, S, Si and H), rev-vdW-DF2 was off by a mean 0.29 eV (23% of their mean size), and by 56% in the changes between them, which missed our mark. The first figure is 25% in RPBE, 25% in BEEF-vdW and 30% in r²SCAN+rVV10. Those on a lattice site were off by 0.70 eV (50%) and 0.75 eV (79%), against measurements that we had marked beforehand as weak.", "In random samples, the differences between a case's states and tops moved by a mean 0.01 eV (1% of their mean size) and at most 0.10 eV, in 174 cases, with two more k-points each way in rev-vdW-DF2. Lone atoms' formation energies then moved by a mean 0.01 eV (1% of their mean size) and at most 0.14 eV, in 171 cases. The Bader charges' grid wasn't tested.", "Our DFT code, a second code with its own datasets, differed on the energies between states and tops by a mean 0.02 eV (1% of their mean size) and at most 0.14 eV, in 122 cases, and in r²SCAN+rVV10 by a mean 0.02 eV (1% of their mean size) and at most 0.15 eV, in 122 cases. It didn't repeat the formation energies.", "On lattice sites, a larger slab moved those differences in rev-vdW-DF2 by a mean 0.11 eV (13% of their mean size) and at most 0.53 eV, in 18 cases, and the formation energies by a mean 0.09 eV (5% of their mean size) and at most 0.59 eV, in 20 cases.", "Between the atoms, a larger slab moved those differences in rev-vdW-DF2 by a mean 0.08 eV (4% of their mean size) and at most 0.37 eV, in 9 cases, and the formation energies by a mean 0.05 eV (4% of their mean size) and at most 0.20 eV, in 9 cases.", "With three times the starts, on the same potential, 1 of 119 states and 1 of 15 tops were new or over 0.05 eV lower."], "sites": [{"site_under_the_outermost_atoms_Å": 0.0, "the_guest_lies": "beside or over the vacancy, rather than in it", "formation_energy_eV": {"rev-vdW-DF2": 1.81, "RPBE": 2.08, "BEEF-vdW": 1.89, "r²SCAN+rVV10": 1.99, "range": "0.27 eV, 14% of their mean size", "signs": "agree"}, "energy_over_that_at_5.2_Å_eV": {"rev-vdW-DF2": -1.55, "RPBE": -1.34, "BEEF-vdW": -1.42, "r²SCAN+rVV10": -1.53, "range": "0.21 eV, 14% of their mean size", "signs": "agree"}, "in_rev-vdW-DF2": {"move_off_the_site_Å": 1.67, "height_over_the_clean_face's_outermost_atoms_Å": -1.03, "nearest_neighbours_Å": {"Rh": [1.93, 1.96, 1.96, 2.05, 2.11]}, "bader_charge_e": -0.46, "largest_move_of_a_film_atom_Å": 0.21, "it_and_its_neighbours_Å": "C 0.00 0.00 -1.03; Rh -0.53 1.45 0.13; Rh 1.84 0.65 -1.17; Rh -1.84 -0.65 -1.17; Rh 0.45 -1.28 -2.56; Rh -0.48 1.33 -2.59"}}, {"site_under_the_outermost_atoms_Å": 1.2, "the_guest_lies": "beside or over the vacancy, rather than in it", "formation_energy_eV": {"rev-vdW-DF2": 2.29, "RPBE": 2.56, "BEEF-vdW": 2.45, "r²SCAN+rVV10": 2.36, "range": "0.27 eV, 11% of their mean size", "signs": "agree"}, "energy_over_that_at_5.2_Å_eV": {"rev-vdW-DF2": -1.07, "RPBE": -0.86, "BEEF-vdW": -0.87, "r²SCAN+rVV10": -1.16, "range": "0.30 eV, 30% of their mean size", "signs": "agree"}, "in_rev-vdW-DF2": {"move_off_the_site_Å": 1.35, "height_over_the_clean_face's_outermost_atoms_Å": 0.14, "nearest_neighbours_Å": {"Rh": [2.01, 2.01, 2.02, 2.02]}, "bader_charge_e": -0.43, "largest_move_of_a_film_atom_Å": 0.37, "it_and_its_neighbours_Å": "C 0.00 0.00 0.14; Rh 1.03 1.72 -0.01; Rh -1.03 -1.72 -0.01; Rh -1.89 0.69 -0.02; Rh 1.89 -0.69 -0.02"}}, {"site_under_the_outermost_atoms_Å": 4.0, "the_guest_lies": "beside or over the vacancy, rather than in it", "formation_energy_eV": {"rev-vdW-DF2": 3.41, "RPBE": 3.48, "BEEF-vdW": 3.36, "r²SCAN+rVV10": 3.57, "range": "0.21 eV, 6% of their mean size", "signs": "agree"}, "energy_over_that_at_5.2_Å_eV": {"rev-vdW-DF2": 0.04, "RPBE": 0.06, "BEEF-vdW": 0.04, "r²SCAN+rVV10": 0.05, "range": "0.02 eV, of values near zero", "signs": "agree"}, "in_rev-vdW-DF2": {"move_off_the_site_Å": 1.77, "height_over_the_clean_face's_outermost_atoms_Å": -5.18, "nearest_neighbours_Å": {"Rh": [1.96, 1.96, 1.97, 1.98, 2.06]}, "bader_charge_e": -0.44, "largest_move_of_a_film_atom_Å": 0.11, "it_and_its_neighbours_Å": "C 0.00 0.00 -5.18; Rh 1.84 0.69 -5.19; Rh -1.86 -0.62 -5.19; Rh -0.49 1.37 -3.85; Rh 0.45 -1.27 -6.63; Rh -0.48 1.37 -6.64"}}, {"site_under_the_outermost_atoms_Å": 5.2, "the_guest_lies": "beside or over the vacancy, rather than in it", "formation_energy_eV": {"rev-vdW-DF2": 3.36, "RPBE": 3.42, "BEEF-vdW": 3.31, "r²SCAN+rVV10": 3.52, "range": "0.21 eV, 6% of their mean size", "signs": "agree"}, "in_rev-vdW-DF2": {"move_off_the_site_Å": 1.77, "height_over_the_clean_face's_outermost_atoms_Å": -3.99, "nearest_neighbours_Å": {"Rh": [1.96, 1.96, 1.97, 1.97, 2.05]}, "bader_charge_e": -0.44, "largest_move_of_a_film_atom_Å": 0.09, "it_and_its_neighbours_Å": "C 0.00 0.00 -3.99; Rh -1.87 -0.61 -3.96; Rh 1.83 0.70 -3.97; Rh -0.49 1.38 -5.30; Rh 0.45 -1.26 -2.55; Rh -0.49 1.37 -2.55"}}], "run_times": ["a search with the learned potential PET-MAD, 5 runs (48 atoms): 38 to 79 s each on 16 vCPUs (AMD EPYC, Intel Xeon).", "rev-vdW-DF2 single point on a slab in our DFT code, 5 runs (48 atoms): 38 to 66 s each on 16 vCPUs (Intel Xeon).", "r²SCAN+rVV10 single point on a slab in our DFT code, 5 runs (48 atoms): 130 to 342 s each on 16 vCPUs (Intel Xeon)."]}